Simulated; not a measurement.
{"material": "amorphous Sn₃₆In₃₄Hf₃₀ oxide", "family": "amorphous oxide semiconductors", "design": {"base": "Sn", "second": "In", "second_percent": 34, "third": "Hf", "third_percent": 30, "fourth": null, "fourth_percent": 0}, "nominal_atomic_percent": {"Hf": 10.6, "In": 12.01, "O": 64.66, "Sn": 12.72}, "method": "One cell of this glass, which learned potentials quenched from the melt and DFT then relaxed. One cell's values scatter about the glass's. Springs kept the hot anions from pairing. So fast a quench leaves more disorder than a real glass has, and the composition may really crystallise or unmix. VASP then calculated the cells in r²SCAN+rVV10 at one k-point, without spin. A cell counts as relaxed if no force is over 0.15 eV/Å. A learned potential proposes how the ions follow a strain or a field, and directions in which it slides are pinned. That can leave one cell's modulus a fifth too high. The moduli are Voigt's averages, an upper bound. Neighbours are counted within 1.32 times the cation's usual distance to its three nearest anions, and their means are over the cations. The mean bond length averages each kind of bond's median. The formation energy is from the elements' crystals and molecules, whose runs had their own cutoff and k-meshes, with no correction. The electrons' responses are plain r²SCAN's. The spectrum is of independent electrons on a finer mesh, with the empty bands raised by HSE06's shift. Tauc's line is fitted where α is 30,000 to 200,000 per cm, and no gap is given where it ends well below the cells' lowest transitions. The index is at 633 nm, from ε∞ in a finite field, with that spectrum's dispersion.", "check_against_measurements": {"summary": "Against measurements on dense films and bulk glasses of oxides and oxynitrides, this method's mean error, and its root-mean-square error in a change, were: density 1% low and 5% (45 cases); Young's modulus 18% low and 21% (29 cases); index 1% high and 3% (34 cases); dielectric constant κ 3% low and 37% (76 cases); Tauc gap 13% low and 23% (31 cases, and 1 with no value). Over amorphous materials of all sorts, they were 1% high and 2% for 50 bond lengths, and 1% high and 13% for 53 coordination numbers. No formation energy or thermal conductivity was compared.", "properties": {"density": {"bar": "met", "least_change_taken_as_resolved": "12%"}, "Young's modulus": {"bar": "missed, with an error in a change of 21% (23% among films), against a bar of 11% and 64% for predicting no change", "least_change_taken_as_resolved": "26%"}, "refractive index": {"bar": "missed, with an error in a change of 4.1% among films, against a bar of 3.5% and 19% for predicting no change", "least_change_taken_as_resolved": "7%"}, "dielectric constant κ": {"bar": "missed, with an error in a change of 37% (45% among films), against a bar of 15% and 90% for predicting no change", "least_change_taken_as_resolved": "57%"}, "mean bond length": {"bar": "missed, with an error in a change of 2.7% among films, against a bar of 2% and 22% for predicting no change", "least_change_taken_as_resolved": "4%"}, "mean coordination number": {"bar": "missed, with an error in a change of 13% (15% among films), against a bar of 10% and 69% for predicting no change", "least_change_taken_as_resolved": "17%"}}}, "atoms_in_the_cell": {"Hf": 11, "In": 12, "O": 66, "Sn": 13}, "density_g_per_cm3": 7.556, "youngs_modulus_gpa": 119.169, "mean_coordination": 5.889, "mean_bond_length_angstrom": 2.113, "formation_energy_ev_per_atom": -2.383, "bulk_modulus_gpa": 126.448, "shear_modulus_gpa": 44.369, "failures": [], "structure_from_the_learned_potential": {"cubic_cell_side_angstrom": 10.936, "positions_angstrom": {"Hf": [[5.378, 0.746, 0.824], [8.464, 0.383, 6.496], [0.761, 0.222, 7.02], [9.963, 6.078, 0.154], [6.248, 2.66, 9.22], [1.661, 8.636, 4.083], [2.74, 9.937, 1.467], [0.682, 4.543, 2.586], [5.706, 9.604, 3.997], [4.274, 6.454, 5.227], [2.928, 1.89, 8.956]], "In": [[7.806, 10.642, 9.686], [8.213, 0.492, 3.118], [9.515, 3.398, 8.295], [0.233, 0.955, 3.014], [6.484, 8.166, 7.43], [3.305, 0.965, 4.139], [8.984, 8.29, 3.809], [9.808, 8.412, 7.054], [5.738, 2.783, 6.154], [2.938, 6.334, 0.722], [2.473, 3.471, 5.747], [10.818, 5.852, 5.511]], "O": [[6.18, 9.936, 10.768], [9.978, 5.076, 9.442], [9.956, 4.672, 3.837], [7.846, 6.71, 0.234], [9.765, 1.565, 1.509], [7.066, 1.557, 0.026], [2.883, 7.176, 4.042], [1.471, 4.827, 4.596], [0.393, 9.44, 8.138], [0.173, 6.815, 7.373], [1.706, 1.606, 5.418], [5.222, 5.736, 3.468], [6.911, 8.072, 3.156], [9.421, 2.368, 10.058], [5.367, 9.88, 8.043], [0.856, 5.975, 1.211], [7.407, 1.136, 8.249], [4.784, 2.194, 7.861], [2.82, 0.47, 7.566], [9.715, 1.483, 4.397], [2.98, 6.636, 6.843], [8.741, 7.043, 5.702], [7.445, 1.785, 5.473], [9.977, 1.55, 7.187], [7.302, 4.055, 10.367], [0.927, 1.127, 8.886], [6.256, 0.065, 2.548], [5.149, 2.849, 1.641], [1.802, 10.639, 3.387], [2.857, 4.645, 1.912], [3.562, 0.943, 1.99], [4.895, 8.473, 5.607], [0.925, 10.779, 0.833], [3.027, 8.837, 8.48], [5.372, 7.399, 9.088], [9.467, 4.333, 6.36], [1.309, 8.559, 2.04], [6.027, 6.449, 6.34], [2.433, 6.162, 9.561], [7.338, 4.768, 2.117], [9.784, 10.059, 2.76], [4.52, 2.745, 4.372], [3.338, 8.307, 0.345], [8.121, 9.51, 7.74], [9.966, 4.315, 1.249], [5.133, 4.617, 9.115], [7.682, 10.029, 4.789], [4.259, 4.515, 6.213], [1.423, 2.641, 2.581], [9.612, 10.384, 10.592], [0.058, 7.788, 10.343], [4.475, 2.17, 10.345], [1.829, 2.42, 10.738], [4.06, 9.402, 2.912], [7.261, 3.723, 7.661], [4.756, 0.057, 5.291], [10.137, 10.221, 5.97], [2.368, 3.588, 7.938], [2.035, 9.639, 5.837], [10.912, 7.739, 4.541], [7.682, 2.536, 2.864], [5.181, 6.211, 0.58], [9.543, 7.566, 1.835], [7.781, 6.556, 8.321], [3.744, 10.731, 10.722], [7.054, 4.281, 4.948]], "Sn": [[6.525, 5.914, 9.878], [10.897, 1.193, 10.646], [4.544, 9.074, 9.822], [6.58, 6.571, 1.932], [3.558, 5.262, 8.124], [3.118, 2.808, 1.264], [5.878, 3.835, 3.183], [3.795, 9.85, 6.777], [10.538, 9.099, 1.0], [7.701, 5.462, 6.615], [1.372, 7.732, 8.716], [8.405, 3.092, 0.895], [8.778, 3.235, 4.586]]}}, "structure_relaxed_by_dft": {"cubic_cell_side_angstrom": 10.929, "positions_angstrom": {"Hf": [[5.38, 0.755, 0.826], [8.457, 0.38, 6.48], [0.754, 0.212, 7.012], [9.965, 6.082, 0.161], [6.251, 2.681, 9.226], [1.64, 8.628, 4.062], [2.74, 9.952, 1.427], [0.701, 4.532, 2.589], [5.698, 9.603, 3.978], [4.248, 6.429, 5.225], [2.936, 1.837, 8.98]], "In": [[7.809, 10.642, 9.674], [8.224, 0.492, 3.096], [9.517, 3.393, 8.3], [0.252, 0.972, 3.067], [6.474, 8.171, 7.394], [3.304, 0.973, 4.12], [8.981, 8.295, 3.82], [9.783, 8.39, 7.082], [5.711, 2.754, 6.165], [2.927, 6.373, 0.745], [2.457, 3.437, 5.763], [10.814, 5.832, 5.516]], "O": [[6.162, 9.955, 10.754], [9.982, 5.064, 9.445], [9.966, 4.635, 3.841], [7.843, 6.709, 0.236], [9.78, 1.577, 1.536], [7.064, 1.578, 0.041], [2.888, 7.187, 4.023], [1.487, 4.815, 4.602], [0.401, 9.417, 8.135], [0.169, 6.793, 7.37], [1.656, 1.588, 5.384], [5.216, 5.727, 3.483], [6.906, 8.07, 3.164], [9.412, 2.364, 10.067], [5.361, 9.888, 8.004], [0.861, 5.984, 1.234], [7.403, 1.148, 8.245], [4.773, 2.178, 7.889], [2.811, 0.473, 7.521], [9.691, 1.454, 4.432], [2.955, 6.603, 6.848], [8.714, 7.039, 5.699], [7.428, 1.792, 5.488], [9.977, 1.537, 7.191], [7.295, 4.068, 10.374], [0.942, 1.083, 8.9], [6.257, 0.091, 2.551], [5.162, 2.857, 1.666], [1.823, 10.624, 3.359], [2.861, 4.651, 1.902], [3.568, 0.947, 1.962], [4.874, 8.455, 5.572], [0.926, 10.766, 0.827], [3.034, 8.815, 8.44], [5.396, 7.424, 9.083], [9.452, 4.324, 6.362], [1.325, 8.546, 2.017], [5.998, 6.441, 6.336], [2.437, 6.15, 9.567], [7.349, 4.785, 2.135], [9.801, 10.051, 2.768], [4.509, 2.738, 4.369], [3.321, 8.335, 0.296], [8.109, 9.518, 7.739], [9.976, 4.313, 1.253], [5.137, 4.627, 9.108], [7.673, 10.032, 4.78], [4.246, 4.487, 6.222], [1.452, 2.639, 2.585], [9.602, 10.381, 10.6], [0.064, 7.778, 10.333], [4.473, 2.221, 10.371], [1.831, 2.414, 10.738], [4.087, 9.404, 2.851], [7.241, 3.726, 7.663], [4.753, 0.056, 5.27], [10.125, 10.181, 5.961], [2.348, 3.547, 7.952], [2.015, 9.632, 5.813], [10.903, 7.694, 4.513], [7.689, 2.546, 2.871], [5.169, 6.237, 0.586], [9.527, 7.565, 1.835], [7.776, 6.557, 8.306], [3.726, 10.773, 10.649], [7.048, 4.275, 4.948]], "Sn": [[6.519, 5.931, 9.871], [10.898, 1.204, 10.66], [4.541, 9.093, 9.778], [6.575, 6.575, 1.932], [3.533, 5.221, 8.131], [3.145, 2.824, 1.248], [5.892, 3.836, 3.201], [3.782, 9.836, 6.747], [10.534, 9.094, 1.002], [7.679, 5.455, 6.61], [1.382, 7.711, 8.701], [8.404, 3.105, 0.907], [8.774, 3.224, 4.602]]}}, "run_times": ["melt and quench on the learned potential PET-MAD-S 1.6 (with VASP's single points, to correct its pressure), 6 runs (99 to 102 atoms): 2,074 to 4,210 s each on 16 vCPUs (AMD EPYC, Intel Xeon).", "r²SCAN+rVV10 relaxation in VASP, 6 runs (99 to 102 atoms): 506 to 8,821 s each on 16 vCPUs (AMD EPYC, Intel Xeon).", "r²SCAN response to a field in VASP, 4 runs (99 to 102 atoms): 1,061 to 2,582 s each on 16 vCPUs (AMD EPYC, Intel Xeon).", "r²SCAN+rVV10 force constants in VASP, 4 runs (99 to 102 atoms): 856 to 1,321 s each on 16 vCPUs (AMD EPYC).", "r²SCAN+rVV10 elastic constants in VASP, with no result: 1,839 s on 16 vCPUs (Intel Xeon).", "HSE06 levels in VASP, 4 runs (99 to 102 atoms): 173 to 291 s each on 16 vCPUs (AMD EPYC).", "r²SCAN optical spectrum in VASP, 4 runs (99 to 102 atoms): 1,347 to 1,572 s each on 16 vCPUs (AMD EPYC, Intel Xeon).", "r²SCAN+rVV10 elastic constants in VASP, 5 runs (99 to 102 atoms): 1,325 to 2,574 s each on 16 vCPUs (AMD EPYC)."]}